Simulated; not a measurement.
{"material": "amorphous SiO₂/largely crystalline HfO₂ with an oxide layer of 75% Gd and 25% Ba", "family": "dipole layers between amorphous silica and largely crystalline hafnia", "design": {"dopant": "Ba", "codopant": "Gd", "share": 75}, "added_cations_1e14_per_cm2": {"Ba": 1.81, "Gd": 5.44}, "method": "Learned potentials made this structure. NEP89 quenched the two films, and PET-MAD relaxed them, and then, with every mass set to 25 u, melted the middle of the stack at 5000 K, held it at 3200 K for 4.5 ps, cooled it to 1400 K in 9 ps and then to 100 K, and relaxed it. r²SCAN in VASP at 420 eV (PAW, Γ point, dipole correction) then relaxed it for up to 12 steps, towards 0.12 eV/Å. Atoms tagged 0 stayed where the potentials put them, and those tagged 2 moved as one body. A threshold shift is the vacuum step of a blank, which is the same stack with a layer of HfO₂, less this stack's. The learned potential is poor for open 4f shells, so it melted Y in place of Gd, and only the DFT relaxation tells the two apart. There Gd is trivalent, with its 4f electrons held in the core, so their levels are left out of the gap. Our DFT code has no PAW file of Eu, Gd or Yb with 4f in the core, so VASP calculated these cells. The undoped ones are our DFT code's.", "check_against_measurements": "This method missed its check: for six elements, differences between mean shifts were 0.32 V off, where 0.25 was allowed and predicting no change gives 0.44. That supports a large change's direction, and not its size. The other quantities are unchecked. No measured shift was compared for Ba. Measured with Gd alone, in other stacks: about −0.35 V from a cap of unknown dose, though +0.11 V without the gate's silicon overlayer (Caraveo-Frescas et al., Applied Physics Letters, 2012).", "limits": "There is no silicon channel, gate metal or fixed charge, and the layer was put at the interface by hand. The potentials have no explicit long-range electrostatics. PET-MAD's energies favour large dipoles more than r²SCAN's do, so it probably exaggerates differences between layers. The slab's free faces can set its gap. The melt's height is fixed by an assumed volume for each oxide, which the added thickness mostly repeats.", "note": "This is one small glass. Its step scatters from glass to glass by 0.6 to 1.2 V, depending on the layer, so only the mean of many is a prediction. A state's shares are of its weight inside VASP's PAW spheres, and another division would give other shares.", "zero_of_the_shifts": "The blank only adds HfO₂ to HfO₂, which should shift nothing, yet its vacuum step lies 0.26 ± 0.05 V from that of the stack with no layer, for an unknown cause. So the zero of these shifts is unsure by about that much, and those from the blank were mostly more negative than the measured ones.", "threshold_shift_of_all_cells_V": {"mean": -0.857, "standard_error": 0.074, "cells": 128, "mean_from_the_stack_with_no_layer": -0.592}, "r2SCAN": {"vacuum_step_hafnia_less_silica_eV": 0.407, "slab_gap_eV": 3.708, "highest_filled_state_shares": {"O": 0.92, "Si": 0.0, "Hf": 0.07, "Gd": 0.0, "Ba": 0.0}, "lowest_empty_state_shares": {"O": 0.5, "Si": 0.45, "Hf": 0.0, "Gd": 0.05, "Ba": 0.0}, "threshold_shift_V": -2.229, "largest_force_left_eV_per_angstrom": 0.47, "dopants": {"Ba": {"effective_coordination_number": 6.6, "oxygen_bond_angstrom": 2.728, "share_of_its_oxygens_on_Si": 0.77, "share_of_its_oxygens_on_Hf": 0.46}, "Gd": {"effective_coordination_number": 5.25, "oxygen_bond_angstrom": 2.305, "share_of_its_oxygens_on_Si": 0.41, "share_of_its_oxygens_on_Hf": 0.66}}, "Si_O_Si_bridges": 39, "oxygens_on_one_Si": 18, "O_O_bonds": 0}, "structure_from_the_learned_potentials": {"cell_angstrom": [10.5, 10.5, 29.0], "elements": "O O Si O O O O O O Si Si Si Si O O Si O Si O O O Si Si O O Si O O Si O O O O Si O Si Si O O Si O O O O O O O O Si O O O Si O O O O Si Si Si Si O Si Si O O O O O Si O O Hf O O Hf O Hf Hf O O O Hf Hf O O Hf O Hf O Hf O O O Hf O Hf O O O O O Hf O O O O O O O O O O O O O O O O Hf O O Hf Hf O O O Hf O O Hf Hf O O O Hf O O Hf Hf O Hf Hf Hf Gd O Gd Gd O O Gd O O O O Gd O O O Ba O Gd Ba", "tags": "1100100101001000111011101110101010011110011010010110010101100001001110102121212121212111222222121111122122221112111121111112112222112222122121221111111111111111111", "positions_angstrom": [[9.842, 3.087, 12.578], [4.408, 8.462, 9.882], [0.344, 5.976, 6.155], [9.718, 9.804, 5.343], [3.691, 4.266, 10.13], [4.152, 6.838, 7.841], [7.251, 0.693, 5.227], [6.814, 4.823, 11.893], [0.529, 8.757, 7.462], [6.208, 7.368, 16.455], [0.458, 9.596, 8.834], [3.5, 6.407, 6.414], [3.049, 5.218, 11.28], [6.832, 5.11, 6.705], [0.654, 3.058, 7.886], [5.507, 4.121, 6.573], [6.84, 0.04, 9.703], [9.147, 7.426, 12.747], [7.904, 5.441, 9.199], [6.113, 8.684, 7.847], [2.912, 2.09, 8.923], [4.26, 3.017, 9.283], [7.535, 5.8, 10.778], [4.323, 5.068, 5.958], [8.923, 6.266, 11.599], [10.443, 7.223, 15.508], [1.555, 5.708, 11.09], [5.189, 3.599, 8.081], [1.268, 2.045, 8.925], [5.562, 2.706, 5.701], [8.048, 0.516, 15.16], [8.28, 10.356, 7.431], [6.338, 0.937, 12.244], [6.818, 10.139, 8.114], [4.544, 0.043, 5.311], [1.86, 0.995, 14.057], [0.098, 1.908, 11.778], [5.146, 8.669, 12.386], [1.343, 9.532, 10.274], [5.759, 1.071, 5.864], [3.595, 9.379, 7.462], [4.208, 6.383, 11.588], [5.168, 2.014, 10.185], [9.48, 6.137, 7.084], [1.479, 1.592, 12.565], [8.721, 3.647, 7.435], [3.735, 7.748, 5.452], [9.924, 6.64, 13.987], [0.486, 8.895, 5.828], [7.801, 2.428, 10.837], [10.344, 8.402, 12.21], [1.92, 6.02, 6.632], [4.563, 8.34, 8.266], [7.892, 8.247, 13.177], [1.916, 9.595, 5.383], [6.558, 7.111, 10.629], [0.292, 7.362, 5.258], [5.139, 7.662, 11.15], [6.648, 1.369, 10.678], [8.717, 0.44, 5.959], [3.476, 9.358, 5.833], [0.119, 4.393, 5.676], [10.071, 3.192, 6.67], [10.348, 9.515, 11.093], [9.642, 1.796, 5.958], [0.574, 0.648, 8.458], [2.619, 10.118, 13.786], [9.593, 9.195, 9.671], [0.69, 2.436, 10.372], [8.234, 5.179, 7.572], [10.088, 6.077, 16.608], [5.866, 0.78, 7.461], [6.725, 5.747, 22.246], [5.193, 0.73, 15.186], [4.976, 6.86, 21.955], [6.513, 0.522, 16.704], [6.723, 4.374, 23.718], [4.988, 6.425, 19.204], [1.477, 3.083, 23.346], [5.796, 3.508, 14.464], [3.226, 4.374, 23.717], [6.755, 0.417, 20.143], [8.476, 8.333, 23.342], [5.003, 9.72, 19.661], [1.478, 9.588, 21.759], [3.183, 1.956, 17.376], [8.485, 6.238, 19.026], [5.041, 10.377, 17.822], [3.224, 5.747, 22.243], [3.225, 9.624, 23.718], [10.226, 0.5, 22.242], [10.226, 4.376, 23.719], [3.226, 1.933, 23.773], [6.726, 7.183, 23.771], [1.984, 1.297, 18.744], [1.477, 4.338, 21.762], [9.676, 0.163, 16.241], [9.885, 0.425, 20.063], [5.416, 4.917, 17.96], [3.234, 0.472, 20.053], [2.997, 4.519, 12.764], [8.474, 4.338, 21.763], [8.476, 3.083, 23.346], [1.265, 4.131, 17.623], [10.226, 1.935, 23.77], [3.225, 7.183, 23.768], [4.976, 1.612, 21.955], [10.226, 7.186, 23.77], [9.902, 2.02, 17.285], [8.237, 10.435, 17.79], [9.514, 7.989, 19.288], [8.474, 9.588, 21.758], [6.14, 6.157, 15.332], [1.339, 10.048, 18.023], [6.548, 8.365, 19.458], [1.85, 6.534, 18.263], [8.475, 6.863, 21.954], [3.331, 5.494, 20.11], [6.829, 5.865, 20.072], [9.96, 3.909, 16.415], [10.218, 5.526, 20.035], [6.245, 2.507, 16.931], [6.8, 4.469, 16.605], [6.725, 0.497, 22.245], [2.872, 2.124, 14.573], [3.694, 8.183, 19.594], [10.225, 9.626, 23.712], [1.477, 8.333, 23.342], [4.975, 9.585, 21.761], [1.477, 1.615, 21.955], [8.275, 9.563, 19.638], [1.504, 4.789, 19.529], [4.977, 4.336, 21.76], [6.726, 1.933, 23.771], [6.726, 9.624, 23.717], [4.976, 8.331, 23.344], [1.59, 7.185, 15.372], [8.475, 1.614, 21.954], [3.225, 0.498, 22.246], [4.293, 2.575, 15.79], [1.475, 6.863, 21.953], [2.081, 5.516, 16.435], [10.225, 5.748, 22.246], [4.977, 3.082, 23.344], [7.555, 3.03, 13.013], [9.866, 0.453, 11.661], [9.224, 2.392, 19.431], [0.693, 4.866, 12.952], [6.378, 8.843, 15.818], [8.383, 3.906, 15.225], [1.468, 8.384, 19.495], [8.486, 4.314, 18.008], [4.832, 7.376, 17.326], [3.714, 4.663, 15.673], [9.925, 8.698, 15.832], [4.862, 5.251, 13.769], [0.567, 0.854, 15.002], [0.852, 2.776, 19.622], [7.433, 6.696, 17.335], [3.257, 9.315, 16.157], [0.906, 4.41, 15.071], [6.563, 9.793, 13.75], [3.57, 0.115, 11.481]]}, "structure_after_r2SCAN": {"cell_angstrom": [10.5, 10.5, 29.0], "elements": "O O Si O O O O O O Si Si Si Si O O Si O Si O O O Si Si O O Si O O Si O O O O Si O Si Si O O Si O O O O O O O O Si O O O Si O O O O Si Si Si Si O Si Si O O O O O Si O O Hf O O Hf O Hf Hf O O O Hf Hf O O Hf O Hf O Hf O O O Hf O Hf O O O O O Hf O O O O O O O O O O O O O O O O Hf O O Hf Hf O O O Hf O O Hf Hf O O O Hf O O Hf Hf O Hf Hf Hf Gd O Gd Gd O O Gd O O O O Gd O O O Ba O Gd Ba", "tags": "1100100101001000111011101110101010011110011010010110010101100001001110102121212121212111222222121111122122221112111121111112112222112222122121221111111111111111111", "positions_angstrom": [[9.917, 2.922, 12.52], [4.439, 8.435, 9.874], [0.344, 5.976, 6.155], [9.718, 9.804, 5.343], [3.653, 4.243, 10.025], [4.152, 6.838, 7.841], [7.251, 0.693, 5.227], [6.832, 4.675, 11.849], [0.529, 8.757, 7.462], [6.455, 7.098, 16.208], [0.458, 9.596, 8.834], [3.5, 6.407, 6.414], [3.021, 5.213, 11.159], [6.832, 5.11, 6.705], [0.654, 3.058, 7.886], [5.507, 4.121, 6.573], [6.814, -0.004, 9.692], [9.225, 7.287, 12.646], [7.897, 5.399, 9.174], [6.113, 8.684, 7.847], [2.941, 2.043, 8.842], [4.258, 2.987, 9.247], [7.534, 5.689, 10.763], [4.323, 5.068, 5.958], [8.964, 6.1, 11.532], [10.592, 7.012, 15.364], [1.558, 5.751, 10.926], [5.189, 3.599, 8.081], [1.299, 2.03, 8.896], [5.562, 2.706, 5.701], [8.221, 0.373, 14.925], [8.28, 10.356, 7.431], [6.38, 0.932, 12.159], [6.818, 10.139, 8.114], [4.544, 0.043, 5.311], [2.041, 0.936, 13.992], [0.257, 1.788, 11.773], [5.145, 8.592, 12.358], [1.412, 9.463, 10.212], [5.759, 1.071, 5.864], [3.595, 9.379, 7.462], [4.214, 6.319, 11.496], [5.191, 2.017, 10.149], [9.48, 6.137, 7.084], [1.679, 1.583, 12.507], [8.721, 3.647, 7.435], [3.735, 7.748, 5.452], [9.919, 6.471, 13.9], [0.486, 8.895, 5.828], [7.898, 2.351, 10.689], [10.486, 8.193, 12.127], [1.92, 6.02, 6.632], [4.563, 8.34, 8.266], [7.992, 8.186, 12.929], [1.916, 9.595, 5.383], [6.571, 7.013, 10.629], [0.292, 7.362, 5.258], [5.155, 7.591, 11.124], [6.679, 1.369, 10.601], [8.717, 0.44, 5.959], [3.476, 9.358, 5.833], [0.119, 4.393, 5.676], [10.071, 3.192, 6.67], [10.466, 9.387, 11.1], [9.642, 1.796, 5.958], [0.574, 0.648, 8.458], [2.652, 9.993, 13.671], [9.623, 9.178, 9.699], [0.772, 2.379, 10.362], [8.234, 5.179, 7.572], [10.31, 5.846, 16.471], [5.866, 0.78, 7.461], [7.086, 5.275, 21.903], [5.374, 0.529, 15.107], [5.337, 6.389, 21.612], [6.744, 0.277, 16.573], [7.085, 3.902, 23.375], [5.261, 5.943, 18.916], [1.839, 2.612, 23.003], [6.008, 3.321, 14.501], [3.588, 3.903, 23.374], [7.112, -0.008, 19.831], [8.838, 7.862, 22.999], [5.392, 9.201, 19.355], [1.84, 9.117, 21.416], [3.404, 1.704, 17.334], [8.795, 5.935, 18.7], [5.282, 10.035, 17.609], [3.586, 5.275, 21.9], [3.587, 9.152, 23.375], [10.587, 0.029, 21.899], [10.587, 3.905, 23.376], [3.588, 1.462, 23.43], [7.088, 6.712, 23.428], [2.242, 0.86, 18.63], [1.839, 3.866, 21.419], [9.836, -0.026, 15.978], [10.282, 0.055, 19.739], [5.561, 4.507, 17.592], [3.567, -0.05, 19.782], [2.963, 4.445, 12.599], [8.836, 3.867, 21.42], [8.838, 2.611, 23.002], [1.415, 3.801, 17.33], [10.587, 1.464, 23.427], [3.586, 6.711, 23.425], [5.337, 1.14, 21.612], [10.587, 6.714, 23.427], [9.996, 1.721, 17.113], [8.492, 10.082, 17.493], [9.877, 7.628, 18.966], [8.836, 9.116, 21.415], [6.294, 5.956, 15.035], [1.702, 9.679, 17.743], [7.009, 7.972, 19.113], [2.167, 6.136, 18.01], [8.837, 6.391, 21.611], [3.651, 5.006, 19.792], [7.135, 5.44, 19.727], [10.163, 3.546, 16.225], [10.507, 5.103, 19.721], [6.527, 2.223, 16.807], [7.05, 4.206, 16.314], [7.087, 0.026, 21.902], [3.165, 1.94, 14.516], [4.072, 7.691, 19.385], [10.586, 9.155, 23.368], [1.838, 7.862, 22.999], [5.337, 9.113, 21.418], [1.839, 1.143, 21.612], [8.669, 9.205, 19.309], [1.795, 4.371, 19.23], [5.338, 3.864, 21.417], [7.088, 1.462, 23.428], [7.088, 9.153, 23.374], [5.338, 7.859, 23.001], [1.724, 6.93, 15.108], [8.837, 1.142, 21.611], [3.587, 0.026, 21.903], [4.51, 2.381, 15.836], [1.837, 6.392, 21.61], [2.184, 5.243, 16.173], [10.586, 5.277, 21.903], [5.338, 2.611, 23.001], [7.687, 2.813, 12.993], [10.055, 0.319, 11.729], [9.446, 2.159, 19.321], [0.668, 4.774, 12.776], [6.633, 8.596, 15.628], [8.601, 3.676, 14.989], [1.826, 8.003, 19.252], [8.748, 4.028, 17.74], [5.125, 7.082, 17.138], [3.816, 4.414, 15.465], [10.126, 8.513, 15.632], [4.962, 4.962, 13.577], [0.701, 0.904, 14.873], [1.124, 2.409, 19.351], [7.667, 6.305, 17.01], [3.522, 9.017, 15.898], [1.001, 4.174, 14.831], [6.664, 9.707, 13.613], [3.665, 0.073, 11.428]]}, "run_times": ["melt and quench of 2 cells with the learned potential PET-MAD, 64 runs (163 atoms): 2,073 to 5,103 s each on 4 vCPUs (AMD EPYC, Intel Xeon).", "r²SCAN relaxation in VASP, 128 runs (163 atoms): 1,079 to 4,768 s each on 16 vCPUs (AMD EPYC, Intel Xeon).", "HSE06 single point in VASP, 4 runs (163 atoms): 1,829 to 2,457 s each on 16 vCPUs (AMD EPYC, Intel Xeon)."]}